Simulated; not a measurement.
{"subject": "Diffusion of C along the Σ17 (530)[001] symmetric tilt boundary of W (bcc)", "series": ["Solutes and the host's own atoms diffusing along the Σ17 (530)[001] symmetric tilt boundary of W (bcc), in which the moving element changes", "Diffusion of C along grain boundaries of W (bcc), in which the boundary changes", "Diffusion of C along the Σ17 (530)[001] symmetric tilt boundary of metals, in which the host changes"], "method": "Plane-wave PAW r²SCAN, at a cutoff of 390 eV, with no spin–orbit coupling, zero-point energy, tunnelling or entropy. The periodic cell has 144 sites and one defect, 9.5 Å from its images. Its size is fixed, as are the atoms at its second boundary, 13.3 Å away. The perfect crystal's cell has 128 sites, and meshes that are about as dense. A learned potential proposed the defect's forms and the hops between them, some of several atoms at once, within about 4.5 Å of the boundary. An optimiser of ours then relaxed on r²SCAN's forces the forms that might be lowest, and the forms and saddles of the lowest routes, aiming at 0.03 eV/Å, on 4 k-points and with a Gaussian smearing of 0.25 eV. Those runs had no spin. Hops in which atoms pass from site to site in a ring round the cell were left out. Each relaxed hop was traced from end to end, in steps that move no atom by more than about 1 Å, so a short one may have no points but its ends and its top. No frequencies were calculated. Each energy is a single point on 25 k-points, with a search for lower electronic states, extrapolated from a smearing of 0.15 eV. There the program solves a few k-points and interpolates to the rest, and the search's trials take a coarser mesh. The other methods are such single points on r²SCAN's deciding structures, on 25 k-points, scaled to their own volume of W: PBEsol (390 eV, lengths × 0.9952) and RPBE (390 eV, lengths × 1.0091). Lengths, charges and moments are r²SCAN's. A route is a chain of hops that carries C on without end, at least partly along the named direction, and its migration barrier is its highest point over that defect's lowest form. Each activation energy counts from the lowest state in its own cell, so where the boundary binds the mover it can have a higher one than the crystal and still carry more. An activation energy adds the cost of forming that defect from the lowest state of C in the same cell, with the host's atoms taken from or given to the perfect crystal. C was made to travel only as an interstitial.", "known_errors": "In random cases without a gap, a second search, twice as hard and on another potential, changed the easiest direction's value by 0.03 eV on average (2% of the mean value), and by over 0.1 eV in 4 of 32, and the other direction's by 0.02 eV on average (1% of the mean value), and by over 0.1 eV in 3 of 32. In tests, mostly of metals' grain boundaries, a new search in a cell of about twice the area changed the easiest direction's value by 0.15 eV on average (8% of the mean value), and by over 0.1 eV in 7 of 12, and the other direction's by 0.13 eV on average (6% of the mean value), and by over 0.1 eV in 3 of 11. One ordered boundary or interface at 0 K isn't a real one, which is more disordered and has many routes.", "lab_check": "This sort missed its lab check, of activation energies in metals. Differences between guests in one metal were off by 0.41 eV, or 148% of their measured size. Differences between metals' self-diffusion were off by 0.50 eV, or 54% of their measured size. Most guests' measurements are of the triple product, which includes segregation, and were compared with the route's top over the guest in the perfect crystal. The median of three of our higher-energy boundaries stood for a polycrystal. Each was taken in its easiest direction, though a real polycrystal needs the harder ones too.", "clean_boundary": {"method": "r²SCAN", "crystal": "bcc", "sigma": 17, "disorientation_deg": 28.07, "energy_J_m2": 2.791, "excess_volume_A": 0.29, "work_of_separation_J_m2": 5.08, "roomiest_hole_radius_A": 2.07, "roomiest_hole_radius_in_the_bulk_A": 1.77, "repeat_in_coincidence_cells": 1, "found_by": "A search of 1,990 trials on interatomic potentials, ranked by the learned PET-MAD, varied the grains' slide, the boundary's number of atoms and its repeat, at the crystal's composition. r²SCAN relaxed the lowest candidates, and this is the lowest of those that ended soundly, or the simplest that ties with it. Another form lies within 3% of its energy."}, "in_the_perfect_crystal": [{"defect": "C on a site", "searched": {"PET-MAD": {"starts": 5, "forms": 1}, "r²SCAN": {"forms": 1}}, "forms": [{"form": "A", "C": {"neighbours_A": {"W": [2.12, 2.14, 2.14, 2.14, 2.14]}, "next_atom_beyond_those_A": 3.44, "Voronoi_volume_A3": 13.2, "from_the_nearest_W_site_A": 1.32, "Bader_charge_e": -1.48}, "over_the_lowest_form_eV": {"r²SCAN": 0.0}}], "lowest_form_over_the_lowest_state_of_C_here_eV": {"r²SCAN": 1.44, "PBEsol": 1.27, "RPBE": 1.24}}, {"defect": "C as an interstitial", "searched": {"PET-MAD": {"starts": 18, "forms": 1, "paths": 8}, "r²SCAN": {"forms": 1, "paths": 1}}, "forms": [{"form": "A", "C": {"neighbours_A": {"W": [1.93, 1.93, 2.2, 2.2, 2.2, 2.2]}, "next_atom_beyond_those_A": 3.55, "Voronoi_volume_A3": 9.3, "Bader_charge_e": -1.72}, "over_the_lowest_form_eV": {"r²SCAN": 0.0}}], "lowest_form_over_the_lowest_state_of_C_here_eV": {"r²SCAN": 0.0, "PBEsol": 0.0, "RPBE": 0.0}, "main_hops": [{"hop": 1, "between_forms": ["A", "A"], "atoms_that_move_A": [["C", 1.58]], "C_at_the_top": {"neighbours_A": {"W": [1.98, 1.98, 1.98, 1.99]}, "next_atom_beyond_those_A": 2.84, "Voronoi_volume_A3": 10.2, "Bader_charge_e": -1.51}, "top_over_its_two_ends_eV": {"r²SCAN": [1.61, 1.61]}, "top_over_the_lowest_form_eV": {"r²SCAN": 1.61}}], "lowest_route_in_any_direction": {"hops_in_a_repeat": 2, "repeat_A": 3.17, "highest_hop": 1, "migration_barrier_eV": {"r²SCAN": 1.61, "PBEsol": 1.56, "RPBE": 1.48}}}], "at_the_boundary": [{"defect": "C on a site", "searched": {"PET-MAD": {"starts": 24, "forms": 9}, "r²SCAN": {"forms": 3}}, "forms": [{"form": "A", "C": {"height_A": 0.77, "neighbours_A": {"W": [2.08, 2.1, 2.13, 2.17, 2.42, 2.55]}, "next_atom_beyond_those_A": 3.04, "Voronoi_volume_A3": 12.2, "from_the_nearest_W_site_A": 1.95, "Bader_charge_e": -1.56}, "over_the_lowest_form_eV": {"r²SCAN": 0.0}}, {"form": "B", "C": {"height_A": 0.49, "neighbours_A": {"W": [2.15, 2.2, 2.2, 2.24, 2.37, 2.42]}, "next_atom_beyond_those_A": 3.04, "Voronoi_volume_A3": 12.9, "from_the_nearest_W_site_A": 1.75, "Bader_charge_e": -1.48}, "over_the_lowest_form_eV": {"r²SCAN": 0.11}}], "lowest_form_over_the_lowest_state_of_C_here_eV": {"r²SCAN": 1.42, "PBEsol": 1.49, "RPBE": 1.28}}, {"defect": "C as an interstitial", "searched": {"PET-MAD": {"starts": 117, "forms": 27, "paths": 319}, "r²SCAN": {"forms": 4, "paths": 4, "further_tops_looked_at": 6}}, "forms": [{"form": "A", "C": {"height_A": 0.6, "neighbours_A": {"W": [2.15, 2.15, 2.17, 2.19, 2.32, 2.47, 2.64]}, "next_atom_beyond_those_A": 2.81, "Voronoi_volume_A3": 10.8, "Bader_charge_e": -1.55}, "over_the_lowest_form_eV": {"r²SCAN": 0.0}}, {"form": "B", "C": {"height_A": 1.62, "neighbours_A": {"W": [2.05, 2.08, 2.1, 2.1, 2.26, 2.3]}, "next_atom_beyond_those_A": 3.42, "Voronoi_volume_A3": 10.3, "Bader_charge_e": -1.68}, "over_the_lowest_form_eV": {"r²SCAN": 0.38}}, {"form": "C", "C": {"height_A": 0.56, "neighbours_A": {"W": [2.02, 2.05, 2.09, 2.1, 2.31, 2.33]}, "next_atom_beyond_those_A": 3.38, "Voronoi_volume_A3": 10.3, "Bader_charge_e": -1.68}, "over_the_lowest_form_eV": {"r²SCAN": 0.66}}, {"form": "D", "C": {"height_A": 1.01, "neighbours_A": {"W": [2.05, 2.09, 2.12, 2.18, 2.2]}, "next_atom_beyond_those_A": 2.97, "Voronoi_volume_A3": 11.8, "Bader_charge_e": -1.51}, "over_the_lowest_form_eV": {"r²SCAN": 0.76}}], "lowest_form_over_the_lowest_state_of_C_here_eV": {"r²SCAN": 0.0, "PBEsol": 0.0, "RPBE": 0.0}, "main_hops": [{"hop": 1, "between_forms": ["A", "D"], "atoms_that_move_A": [["C", 2.02], ["W", 0.92]], "C_at_the_top": {"height_A": 0.09, "neighbours_A": {"W": [2.09, 2.15, 2.19, 2.29, 2.32]}, "next_atom_beyond_those_A": 2.69, "Voronoi_volume_A3": 11.7, "Bader_charge_e": -1.43}, "top_over_its_two_ends_eV": {"r²SCAN": [1.08, 0.31]}, "top_over_the_lowest_form_eV": {"r²SCAN": 1.08}}, {"hop": 2, "between_forms": ["D", "B"], "atoms_that_move_A": [["C", 1.96]], "C_at_the_top": {"height_A": 1.56, "neighbours_A": {"W": [1.99, 2.0]}, "next_atom_beyond_those_A": 2.3, "Voronoi_volume_A3": 11.8, "Bader_charge_e": -1.41}, "top_over_its_two_ends_eV": {"r²SCAN": [0.7, 1.08]}, "top_over_the_lowest_form_eV": {"r²SCAN": 1.46}}, {"hop": 3, "between_forms": ["C", "C"], "atoms_that_move_A": [["C", 3.17]], "C_at_the_top": {"height_A": 0.56, "neighbours_A": {"W": [2.02, 2.02, 2.08, 2.09, 2.36, 2.61]}, "next_atom_beyond_those_A": 3.31, "Voronoi_volume_A3": 11.0, "Bader_charge_e": -1.53}, "top_over_its_two_ends_eV": {"r²SCAN": [1.18, 1.18]}, "top_over_the_lowest_form_eV": {"r²SCAN": 1.83}}, {"hop": 4, "between_forms": ["A", "B"], "atoms_that_move_A": [["C", 2.71]], "C_at_the_top": {"height_A": 0.74, "neighbours_A": {"W": [1.97, 1.97, 2.05, 2.15, 2.4]}, "next_atom_beyond_those_A": 2.93, "Voronoi_volume_A3": 11.3, "Bader_charge_e": -1.52}, "top_over_its_two_ends_eV": {"r²SCAN": [1.93, 1.55]}, "top_over_the_lowest_form_eV": {"r²SCAN": 1.93}}], "lowest_route_along_[001]": {"hops_in_a_repeat": 1, "repeat_A": {"[001]": 3.17, "[3-50]": 0.0}, "highest_hop": 3, "migration_barrier_eV": {"r²SCAN": 1.83, "PBEsol": 1.8, "RPBE": 1.59}}, "lowest_route_along_[3-50]": {"hops_in_a_repeat": 6, "repeat_A": {"[001]": 4.75, "[3-50]": 9.24}, "highest_hop": 4, "migration_barrier_eV": {"r²SCAN": 1.93, "PBEsol": 2.01, "RPBE": 1.73}}}], "result": {"in the perfect crystal": {"carried_in_r²SCAN_by": "C as an interstitial", "activation_energy_eV": {"r²SCAN": 1.61, "PBEsol": 1.56, "RPBE": 1.48}}, "along [001]": {"carried_in_r²SCAN_by": "C as an interstitial", "activation_energy_eV": {"r²SCAN": 1.83, "PBEsol": 1.8, "RPBE": 1.59}}, "along [3-50]": {"carried_in_r²SCAN_by": "C as an interstitial", "activation_energy_eV": {"r²SCAN": 1.93, "PBEsol": 2.01, "RPBE": 1.73}}, "segregation_energy_eV_negative_if_bound": {"r²SCAN": -2.83, "PBEsol": -2.73, "RPBE": -2.51}, "easiest_top_over_the_lowest_state_in_the_perfect_crystal_eV": {"r²SCAN": -0.99, "PBEsol": -0.93, "RPBE": -0.92}, "easiest_direction_less_the_perfect_crystal_eV": {"r²SCAN": 0.23, "PBEsol": 0.23, "RPBE": 0.11}, "agreement": "The methods agree on the sign. In r²SCAN, PBEsol and RPBE the activation energy is higher along the boundary. They span 0.12 eV, or 52% of the largest.", "with_the_segregation_energy_counted": {"about": "That difference plus the segregation energy is the change in the activation energy of the flux of C, while it's dilute and in equilibrium with the perfect crystal. A strongly bound one soon fills its sites, and then gains less.", "easiest_direction_less_the_perfect_crystal_eV": {"r²SCAN": -2.6, "PBEsol": -2.49, "RPBE": -2.4}, "agreement": "The methods agree on the sign. In r²SCAN, PBEsol and RPBE that flux has a lower activation energy along the boundary. They span 0.20 eV, or 8% of the largest."}, "log10_rates": {"about": "The common logarithm of (kT/h) exp(−E/kT), per second, with that activation energy as E. The prefactor is assumed, and entropies and correlation are left out, so it may be off by a few powers of ten.", "at_100_C": {"easiest direction": {"r²SCAN": -11.8, "PBEsol": -11.4, "RPBE": -8.6, "spread": 3.2}, "perfect crystal": {"r²SCAN": -8.9, "PBEsol": -8.2, "RPBE": -7.1, "spread": 1.8}}, "at_400_C": {"easiest direction": {"r²SCAN": -0.6, "PBEsol": -0.3, "RPBE": 1.2, "spread": 1.8}, "perfect crystal": {"r²SCAN": 1.1, "PBEsol": 1.5, "RPBE": 2.1, "spread": 1.0}}}}, "structures": {"of": "C as an interstitial, at the boundary, relaxed in r²SCAN", "cell_A": [[9.507, 0.0, 0.0], [4.7535, 9.2391, 0.0], [0.0, 0.0, 26.6667]], "boundary_at_z_A": 13.33, "symbols": "W W W W W W W W W W W W W W W W W W W W W W W W W W W W W W W W W W W W W W W W W W W W W W W W W W W W W W W W W W W W W W W W W W W W W W W W W W W W W W W W W W W W W W W W W W W W W W W W W W W W W W W W W W W W W W W W W W W W W W W W W W W W W W W W W W W W W W W W W W W W W W W W C", "lowest_form_A": [[2.26, 0.27, 0.55], [0.64, 2.5, 0.75], [1.83, 4.76, 1.62], [0.3, 6.93, 1.96], [2.68, 2.31, 24.7], [1.04, 0.14, 25.05], [1.43, 7.12, 25.92], [-0.11, 4.89, 26.12], [5.43, 0.27, 0.55], [3.81, 2.5, 0.75], [5.0, 4.76, 1.62], [3.47, 6.93, 1.96], [5.85, 2.31, 24.7], [4.21, 0.14, 25.05], [4.6, 7.12, 25.92], [3.06, 4.89, 26.12], [8.6, 0.27, 0.55], [6.98, 2.5, 0.75], [8.17, 4.76, 1.62], [6.64, 6.93, 1.96], [9.02, 2.31, 24.7], [7.38, 0.14, 25.05], [7.77, 7.12, 25.92], [6.23, 4.89, 26.12], [-1.11, 9.1, 2.65], [2.04, 2.07, 3.1], [0.37, 4.21, 3.7], [1.96, 6.42, 4.22], [0.41, 8.58, 4.77], [0.41, 1.53, 5.3], [1.99, 3.7, 5.86], [0.4, 5.88, 6.38], [-1.17, 8.05, 6.95], [2.0, 0.99, 7.47], [0.4, 3.17, 8.02], [1.99, 5.35, 8.55], [0.43, 7.52, 9.11], [0.43, 0.47, 9.64], [1.97, 2.62, 10.19], [0.36, 4.84, 10.67], [-1.1, 6.98, 11.36], [0.55, 9.16, 11.75], [0.3, 2.19, 12.42], [1.77, 4.37, 12.77], [-0.76, 8.98, 13.88], [0.88, 6.68, 14.04], [-0.26, 4.45, 14.96], [1.23, 2.24, 15.26], [2.64, 0.08, 16.0], [-0.48, 7.13, 16.43], [1.19, 4.99, 17.04], [-0.41, 2.79, 17.55], [1.14, 0.63, 18.11], [1.15, 7.7, 18.64], [-0.42, 5.53, 19.2], [1.17, 3.36, 19.72], [2.74, 1.19, 20.29], [-0.42, 8.26, 20.81], [1.18, 6.09, 21.37], [-0.4, 3.92, 21.89], [1.16, 1.76, 22.45], [1.15, 8.8, 22.97], [-0.35, 6.66, 23.57], [1.26, 4.46, 24.01], [2.06, 9.1, 2.65], [5.21, 2.07, 3.1], [3.54, 4.21, 3.7], [5.13, 6.42, 4.22], [3.58, 8.58, 4.77], [3.58, 1.53, 5.3], [5.15, 3.7, 5.86], [3.57, 5.88, 6.38], [2.0, 8.05, 6.95], [5.17, 0.99, 7.47], [3.58, 3.16, 8.02], [5.15, 5.35, 8.55], [3.6, 7.52, 9.12], [3.61, 0.47, 9.64], [5.14, 2.61, 10.22], [3.52, 4.83, 10.68], [2.06, 6.98, 11.36], [3.72, 9.17, 11.76], [3.41, 2.15, 12.51], [4.94, 4.32, 12.76], [2.4, 8.83, 13.88], [4.04, 6.65, 14.0], [2.9, 4.39, 14.97], [4.45, 2.25, 15.28], [5.82, 0.08, 16.0], [2.69, 7.12, 16.44], [4.36, 4.99, 17.03], [2.76, 2.78, 17.54], [4.31, 0.64, 18.11], [4.32, 7.7, 18.64], [2.75, 5.53, 19.2], [4.34, 3.36, 19.72], [5.91, 1.19, 20.29], [2.75, 8.25, 20.81], [4.35, 6.09, 21.37], [2.77, 3.92, 21.89], [4.32, 1.76, 22.45], [4.32, 8.8, 22.97], [2.82, 6.66, 23.57], [4.43, 4.46, 24.02], [5.23, 9.1, 2.65], [8.38, 2.07, 3.1], [6.71, 4.21, 3.7], [8.3, 6.42, 4.22], [6.75, 8.58, 4.77], [6.75, 1.52, 5.3], [8.32, 3.7, 5.86], [6.74, 5.88, 6.38], [5.17, 8.05, 6.95], [8.34, 0.99, 7.47], [6.74, 3.16, 8.02], [8.33, 5.35, 8.55], [6.77, 7.52, 9.11], [6.78, 0.46, 9.64], [8.3, 2.63, 10.2], [6.69, 4.83, 10.67], [5.23, 6.98, 11.36], [6.88, 9.16, 11.74], [6.62, 2.16, 12.5], [8.1, 4.39, 12.75], [5.58, 8.83, 13.88], [7.26, 6.69, 14.07], [6.08, 4.43, 14.95], [7.6, 2.26, 15.31], [8.98, 0.05, 16.01], [5.86, 7.12, 16.44], [7.53, 5.0, 17.04], [5.93, 2.79, 17.56], [7.48, 0.64, 18.12], [7.49, 7.7, 18.64], [5.92, 5.53, 19.2], [7.51, 3.36, 19.72], [9.08, 1.19, 20.29], [5.92, 8.26, 20.81], [7.52, 6.09, 21.37], [5.94, 3.92, 21.89], [7.49, 1.76, 22.45], [7.49, 8.8, 22.97], [5.98, 6.66, 23.57], [7.59, 4.46, 24.01], [-0.73, 1.07, 13.93]], "top_of_the_easiest_route_A": [[2.26, 0.27, 0.55], [0.64, 2.5, 0.75], [1.83, 4.76, 1.62], [0.3, 6.93, 1.96], [2.68, 2.31, 24.7], [1.04, 0.14, 25.05], [1.43, 7.12, 25.92], [-0.11, 4.89, 26.12], [5.43, 0.27, 0.55], [3.81, 2.5, 0.75], [5.0, 4.76, 1.62], [3.47, 6.93, 1.96], [5.85, 2.31, 24.7], [4.21, 0.14, 25.05], [4.6, 7.12, 25.92], [3.06, 4.89, 26.12], [8.6, 0.27, 0.55], [6.98, 2.5, 0.75], [8.17, 4.76, 1.62], [6.64, 6.93, 1.96], [9.02, 2.31, 24.7], [7.38, 0.14, 25.05], [7.77, 7.12, 25.92], [6.23, 4.89, 26.12], [-1.13, 9.07, 2.64], [2.01, 2.04, 3.09], [0.34, 4.17, 3.68], [1.93, 6.37, 4.21], [0.37, 8.53, 4.76], [0.36, 1.46, 5.29], [1.93, 3.62, 5.84], [0.34, 5.8, 6.36], [-1.25, 7.96, 6.93], [1.91, 0.9, 7.46], [0.32, 3.06, 8.01], [1.9, 5.22, 8.52], [0.33, 7.4, 9.07], [0.34, 0.35, 9.63], [1.84, 2.48, 10.23], [0.21, 4.67, 10.65], [-1.22, 6.86, 11.31], [0.44, 9.16, 11.58], [0.05, 2.02, 12.58], [1.59, 4.3, 12.78], [-0.48, 8.91, 13.87], [1.26, 6.68, 14.32], [-0.23, 4.54, 14.93], [1.32, 2.38, 15.33], [2.81, 0.24, 15.96], [-0.37, 7.25, 16.48], [1.26, 5.09, 17.06], [-0.32, 2.92, 17.58], [1.25, 0.74, 18.14], [1.23, 7.79, 18.67], [-0.34, 5.62, 19.21], [1.24, 3.44, 19.74], [2.81, 1.27, 20.3], [-0.37, 8.32, 20.82], [1.23, 6.15, 21.38], [-0.36, 3.97, 21.9], [1.19, 1.81, 22.46], [1.18, 8.84, 22.97], [-0.32, 6.69, 23.58], [1.28, 4.49, 24.02], [2.04, 9.07, 2.65], [5.18, 2.04, 3.09], [3.51, 4.17, 3.68], [5.1, 6.37, 4.21], [3.54, 8.53, 4.76], [3.53, 1.46, 5.28], [5.1, 3.63, 5.85], [3.51, 5.8, 6.36], [1.93, 7.96, 6.93], [5.09, 0.91, 7.44], [3.49, 3.06, 8.0], [5.07, 5.24, 8.54], [3.52, 7.38, 9.1], [3.5, 0.38, 9.57], [5.02, 2.51, 10.23], [3.4, 4.64, 10.66], [1.88, 6.73, 11.22], [3.59, 8.96, 11.73], [3.18, 2.03, 12.91], [4.75, 4.34, 12.79], [2.72, 9.19, 14.06], [4.37, 6.77, 14.3], [2.95, 4.57, 14.93], [4.49, 2.38, 15.32], [5.94, 0.22, 16.06], [2.82, 7.28, 16.5], [4.43, 5.09, 17.05], [2.84, 2.92, 17.56], [4.39, 0.74, 18.14], [4.41, 7.8, 18.67], [2.82, 5.62, 19.22], [4.4, 3.44, 19.74], [5.97, 1.27, 20.3], [2.8, 8.33, 20.83], [4.4, 6.16, 21.38], [2.81, 3.97, 21.9], [4.36, 1.8, 22.46], [4.35, 8.84, 22.98], [2.85, 6.69, 23.58], [4.45, 4.49, 24.02], [5.21, 9.07, 2.65], [8.35, 2.03, 3.09], [6.68, 4.17, 3.68], [8.26, 6.37, 4.21], [6.71, 8.53, 4.76], [6.7, 1.46, 5.28], [8.27, 3.62, 5.84], [6.68, 5.8, 6.36], [5.1, 7.96, 6.94], [8.27, 0.9, 7.46], [6.66, 3.06, 8.01], [8.23, 5.23, 8.53], [6.68, 7.4, 9.09], [6.7, 0.36, 9.56], [8.18, 2.49, 10.24], [6.58, 4.69, 10.66], [5.17, 6.86, 11.39], [6.82, 9.05, 11.67], [6.39, 2.17, 12.67], [7.94, 4.36, 12.79], [5.8, 8.99, 13.93], [7.48, 6.79, 14.19], [6.1, 4.58, 14.92], [7.65, 2.42, 15.34], [9.17, 0.26, 16.06], [5.98, 7.26, 16.49], [7.6, 5.1, 17.04], [6.01, 2.91, 17.57], [7.58, 0.75, 18.15], [7.57, 7.8, 18.65], [6.0, 5.62, 19.22], [7.58, 3.45, 19.73], [9.15, 1.27, 20.31], [5.97, 8.33, 20.82], [7.57, 6.16, 21.38], [5.98, 3.97, 21.9], [7.53, 1.81, 22.46], [7.52, 8.84, 22.97], [6.02, 6.69, 23.58], [7.62, 4.49, 24.02], [1.71, 8.01, 12.78]]}, "run_times": ["search for forms and paths on the learned potential PET-MAD, 11 runs (128 to 145 atoms): 2 to 898 s each on 8 vCPUs (AMD EPYC, Intel Xeon).", "search for forms and paths on the learned potential PET-MAD (145 atoms): 1,660 s on 16 vCPUs (AMD EPYC).", "force constants on the learned potential PET-MAD, from which DFT's optimiser starts, 5 runs (144 to 145 atoms): 39 to 138 s each on 8 vCPUs (AMD EPYC, Intel Xeon).", "r²SCAN relaxations of forms, paths and saddles in the DFT code, 7 runs (144 to 145 atoms): 12 to 87 s each on one H100.", "r²SCAN single point, with a search for lower electronic states, in the DFT code, 12 runs (129 to 145 atoms): 33 to 53 s each on one H100.", "PBEsol stresses of the perfect crystal, for its lattice, in the DFT code (1 atoms): 4 s on 16 vCPUs (AMD EPYC).", "PBEsol single point, with a search for lower electronic states, in the DFT code, 5 runs (144 to 145 atoms): 25 to 35 s each on one H100.", "RPBE stresses of the perfect crystal, for its lattice, in the DFT code (1 atoms): 5 s on 16 vCPUs (AMD EPYC).", "RPBE single point, with a search for lower electronic states, in the DFT code, 4 runs (144 to 145 atoms): 23 to 26 s each on one H100.", "RPBE single point, with a search for lower electronic states, in the DFT code, 4 runs (128 to 144 atoms): 14 to 29 s each on one H200.", "r²SCAN relaxations of forms, paths and saddles in the DFT code, 3 runs (128 to 129 atoms): 178 to 253 s each on 8 vCPUs (AMD EPYC).", "r²SCAN single point, with a search for lower electronic states, in the DFT code, 2 runs (128 atoms): 259 to 277 s each on 16 vCPUs (AMD EPYC).", "PBEsol single point, with a search for lower electronic states, in the DFT code, 3 runs (128 to 129 atoms): 14 to 18 s each on one H200.", "r²SCAN single point, with a search for lower electronic states, in the DFT code (129 atoms): 34 s on one H200.", "PBEsol single point, with a search for lower electronic states, in the DFT code (128 atoms): 101 s on 16 vCPUs (AMD EPYC).", "RPBE single point, with a search for lower electronic states, in the DFT code (128 atoms): 89 s on 16 vCPUs (AMD EPYC)."]}